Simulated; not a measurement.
{"formula": "SrAuAl6", "space_group": "P4/mmm", "property": "plasma frequency and Fermi velocity", "method": {"name": "r²SCAN", "program": "The DFT code and BoltzTraP2 26.3.1", "known_error": "In our tests on 28 metals, its plasma frequencies missed the measured ones by 13% in the median and were mostly too high, most of all in the magnets Fe and FeSn, at 1.7 and 2.6 times the measured."}, "notes": ["BoltzTraP2 interpolated the bands from 312 irreducible k-points. The sums over the Fermi surface are at 300 K, without spin–orbit coupling. The plasma frequency is Drude's, unscreened. All electrons are taken to have one mean free path λ, which isn't calculated. Correlations that make electrons heavier are left out."], "values": {"plasma_frequency_eV": 4.35, "rms_fermi_velocity_1e5_m_per_s": 8.14, "resistivity_times_mean_free_path_1e-16_ohm_m2": 22.8, "lowest_plasma_frequency_eV": 3.87, "highest_plasma_frequency_eV": 4.57, "resistivity_times_mean_free_path_along_best_axis_1e-16_ohm_m2": 21.5, "resistivity_times_mean_free_path_along_worst_axis_1e-16_ohm_m2": 26.0}, "structure": {"cell": {"a": 4.348, "c": 8.641}, "sites": [["Sr", "1a", 0, 0, 0], ["Au", "1b", 0, 0, 0.5], ["Al", "2h", 0.5, 0.5, 0.1512], ["Al", "4i", 0, 0.5, 0.3302]], "relaxed_in": "r²SCAN", "starting_structure": "a calculated one from the Open Quantum Materials Database"}, "ground_state": {"method": "r²SCAN", "program": "dft", "energy_above_hull_meV_per_atom": 5, "magnetic_order": "none"}, "notes_on_the_results": {"notes": ["The plasma frequency is 4.57 eV in the ab plane and 3.87 along c, with a root mean square of 4.35. On their own k-mesh, these sums have 0.22 states per eV and atom at the Fermi level.", "The resistivity times λ is 21.5 × 10⁻¹⁶ Ω m² in the ab plane and 26.0 along c, with a harmonic mean of 22.8."]}, "run_times": {"this_property": ["r²SCAN single point with band energies, 2 runs (8 atoms, 294 k-points): 12 s (bands at 56 k-points) and 15 s (bands at 126 k-points) on 4 vCPUs (AMD EPYC).", "r²SCAN single point with band energies, 3 runs (8 atoms, 294 k-points): from 9 s (bands at 312 k-points) to 12 s (bands at 320 k-points) on 16 vCPUs (AMD EPYC), summing to 32 s.", "BoltzTraP2, band interpolation and Boltzmann transport, 3 runs (8 atoms): from 7 s (4 bands, 312 irreducible k-points) to 9 s (3 bands, 56 irreducible k-points) on 4 vCPUs (AMD EPYC), summing to 24 s.", "Together these used 12 vCPU-minutes."]}}